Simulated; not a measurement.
{"formula": "Ag2CuI3", "space_group": "Cmc2_1", "property": "orbital make-up of the electronic states", "method": {"name": "r²SCAN+rVV10, with Löwdin's projections of the states", "program": "our DFT code", "known_error": "In our tests on 61 crystals, our DFT code and VASP agreed within 0.05 eV on a centre and 1 point on a share nine times in ten, but another choice of orbitals often changes a share by 10 to 60% of itself, and typically moves a centre by 0.1 eV, or by 0.3 for an early metal's d and 0.7 for a metal's p."}, "notes": ["Our DFT code projects the states on free atoms' orbitals, made orthogonal by Löwdin's method, and our own script averages over energy, so counts and shares are approximate.", "A shell's centre is the mean energy of the middle 80% of its filled states, over all its element's atoms, and its marks are the means around their 10% and 90% points. Its count includes its share of the bonds, so a formally empty shell has one too.", "Energies are from the valence-band top, and states are counted down to −12 eV, or −17 for I 5p. A shell may have gaps between its marks, so its centre is a mean and needn't be a level. Weight in a distant band can pull a mark far out, and the centre too.", "The shares of the highest filled and the lowest empty state are means over any states that are degenerate with them. Those within 0.3 eV can differ, since a flatter band nearby can outweigh that state.", "These states are calculated without spin–orbit coupling, which would split I 5p.", "The remaining notes are on the crystal's structure and ground state.", "r²SCAN binds monovalent Cu in halides too weakly against divalent Cu and the metal, by 0.3 to 0.5 eV for each Cu atom in our tests against measurement. So it makes the real CuCl, CuBr and CuI unstable, and halides with less Cu too stable.", "r²SCAN+rVV10 puts Cu's and Ag's filled d levels too high, so such a compound's gap is typically 1 to 2 eV too narrow, and can close.", "With spin–orbit coupling a gap in r²SCAN+rVV10 is usually too narrow, so it needn't be nearer the real one than the gap without."], "caution": "Some of these results are doubtful; see the notes after them.", "values": {"filled_shells": {"Ag 4d": {"electrons_per_atom": 9.9, "centre_eV": -3.63, "lower_mark_eV": -4.7, "upper_mark_eV": -2.1}, "Cu 3d": {"electrons_per_atom": 9.9, "centre_eV": -1.34, "lower_mark_eV": -3.0, "upper_mark_eV": -0.6}, "I 5p": {"electrons_per_atom": 5.4, "centre_eV": -3.36, "lower_mark_eV": -5.0, "upper_mark_eV": -0.9}}, "shares_within_0.3_eV_of_the_valence_band_top_percent": {"I 5p": 45, "Cu 3d": 44, "Ag 4d": 9, "the rest": 2}, "shares_within_0.3_eV_of_the_conduction_band_bottom_percent": {"I 5p": 6, "Cu 3d": 1, "the rest": 93}, "shares_of_the_highest_filled_state_percent": {"I 5p": 50, "Cu 3d": 39, "Ag 4d": 10, "the rest": 1}, "shares_of_the_lowest_empty_state_percent": {"I 5p": 1, "the rest": 99}}, "structure": {"cell": {"a": 13.406, "b": 7.762, "c": 7.313}, "sites": [["Ag", "8b", 0.1619, 0.1708, 0], ["Cu", "4a", 0, 0.341, 0.4971], ["I", "4a", 0, 0.3551, 0.8515], ["I", "8b", 0.1569, 0.1767, 0.3857]], "relaxed_in": "r²SCAN+rVV10", "starting_structure": "a calculated one from the Alexandria database"}, "ground_state": {"method": "r²SCAN+rVV10", "program": "our DFT code", "energy_above_hull_meV_per_atom": 25, "magnetic_order": "none"}, "notes_on_the_results": {"notes": ["The rest of the states lies in shells that aren't named, such as most elements' outer s, or in no orbital, as between the atoms. At the conduction-band bottom it is so large that the named shells are a poor description. Most metals' empty p shells aren't projected on, so their neighbours' counts and shares take in part of that weight."]}, "run_times": {"this_property": ["Our DFT code, r²SCAN+rVV10 single point with density of states (12 atoms, 4×4×4 k-mesh, 648-point k-mesh for the density of states): 2.1 min on 16 vCPUs (Intel Xeon)."]}}